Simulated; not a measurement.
{"material": "Hf₂Ga₃ on Si(110)", "family": "metallic compounds on silicon and germanium", "design": {"semiconductor": "Si", "face": "(110)", "contact": "Hf2Ga3"}, "name": "Hf₂Ga₃ on Si(110)", "semiconductor": "Si", "semiconductor_face": "(110)", "contact": "Hf2Ga3", "contact_structure": "relaxed from COD 1522706", "contact_space_group": "Fdd2", "spin": "none, so any magnetic order is left out", "terminating_element": null, "segregated_element": null, "method": "Periodic cells of alternating semiconductor and contact, each with two interfaces and its own orientation of the contact, which takes the strain. The learned potential PET-MAD chose each cell's endings and arrangement. Our DFT code then relaxed all but the semiconductor's middle in r²SCAN (PAW, 480 eV). A barrier joins r²SCAN's Fermi level to the bulk's HSE06 band edges through the electrostatic potential in that middle, with spin–orbit coupling in the valence edge. It and the interface energy are means of the cell's two interfaces. The interface energy is against the bulk semiconductor and the strained contact, whose strain energy is the learned potential's, at the chemical potentials given, which are in the middle of any range that is left free, and against the pure element for any added atoms. That with no reservoir has each cell at the potentials that favour it least, of those that the two crystals allow. A relaxation has settled once its forces are under 0.12 eV/Å and the next step promises under 0.03 eV, or once they are under 0.35 eV/Å and two steps have gained under 0.03 eV.", "check_against_measurements": {"summary": "This method failed its comparison with measurements on such contacts. Against published barriers of 12 compound contacts on Si and Ge, half of them sputtered nitrides and most with one reading, it was 0.30 eV off (root mean square). The difference between two contacts was 0.36 eV off, which is worse than the 0.26 eV of predicting none, and had the right sign in only 7 of 18 pairs that differ by 0.2 eV or more. Three of the nitrides, including the worst miss, had an amorphous layer at the interface, which the calculation lacks, but it fails without them too. SiGe and interface energies are unchecked. So these values are this method's, and aren't known to be a real contact's.", "properties": {}}, "notes": ["every interface is clean and at 0 K; the search lets the outer 3 to 4 Å of each crystal mix, which for a reactive metal can take up most or all of the contact, as that may be only 11 Å thick", "the search is short and can miss the lowest arrangement, and the barriers have no image lowering or band bending", "the k-mesh is shifted to leave out the zone's centre, so states at a band's very edge aren't sampled; a negative barrier means that the Fermi level lies in the band, and its size is rough", "VASP supplied the band edges' small steps from the k-mesh to the true extrema, and the spin–orbit shift"], "caution": "Some of these results are doubtful; see the notes after them.", "electron_barrier_eV": 0.43, "hole_barrier_eV": 0.69, "hse06_band_gap_eV": 1.12, "interface_energy_J_per_m2": 0.85, "interface_energy_with_no_reservoir_J_per_m2": 1.39, "values_are": "means over the cells", "cells_without_a_result": 0, "barrier_standard_error_eV": 0.08, "barrier_standard_error_is": "from the 0.14 eV by which such a contact's cells usually scatter", "chemical_potentials_against_the_elements_eV": {"Si": 0.0, "Hf": -0.7, "Ga": -0.47}, "cells": [{"contact_face": "(010)", "contact_strains_percent": [2.2, 0.4], "area_angstrom2": 104.6, "formula": "Ga38Hf31Si130", "electron_barrier_eV": 0.44, "hole_barrier_eV": 0.68, "interface_energy_J_per_m2": 0.89, "k_mesh": [6, 2, 1], "largest_force_eV_per_angstrom": 0.091, "relaxation_settled": true, "thickest_mixed_layer_angstrom": 0.8, "contact_atoms": 69, "contact_atoms_over_3.6_angstrom_from_the_semiconductors": 33, "structure_from_the_learned_potential": {"lattice_angstrom": [[0.0, 5.44, 0.0], [-19.232, 0.0, 0.0], [-4.282, 0.339, 36.315]], "species": ["Ga", "Ga", "Ga", "Ga", "Ga", "Ga", "Ga", "Ga", "Hf", "Hf", "Hf", "Hf", "Ga", "Si", "Si", "Ga", "Hf", "Hf", "Hf", "Hf", "Si", "Si", "Si", "Si", "Si", "Si", "Si", "Si", "Si", "Si", "Si", "Si", "Si", "Si", "Si", "Si", "Si", "Si", "Si", "Si", "Si", "Si", "Si", "Si", "Si", "Si", "Si", "Si", "Si", "Si", "Si", "Si", "Si", "Si", "Si", "Si", "Si", "Si", "Si", "Si", "Si", "Si", "Si", "Si", "Si", "Si", "Si", "Si", "Si", "Si", "Si", "Si", "Si", "Si", "Si", "Si", "Si", "Si", "Si", "Si", "Si", "Si", "Si", "Si", "Si", "Si", "Si", "Si", "Si", "Si", "Si", "Si", "Si", "Si", "Si", "Si", "Si", "Si", "Si", "Si", "Si", "Si", "Si", "Si", "Si", "Si", "Si", "Si", "Si", "Si", "Si", "Si", "Si", "Si", "Si", "Si", "Si", "Si", "Si", "Si", "Si", "Si", "Si", "Si", "Si", "Si", "Si", "Si", "Si", "Si", "Si", "Si", "Si", "Si", "Si", "Si", "Si", "Si", "Si", "Si", "Si", "Si", "Si", "Si", "Si", "Si", "Si", "Si", "Hf", "Hf", "Hf", "Ga", "Ga", "Ga", "Ga", "Hf", "Hf", "Hf", "Hf", "Ga", "Ga", "Ga", "Ga", "Ga", "Ga", "Ga", "Ga", "Hf", "Hf", "Hf", "Hf", "Ga", "Ga", "Ga", "Ga", "Hf", "Hf", "Hf", "Hf", "Ga", "Ga", "Ga", "Ga", "Ga", "Ga", "Ga", "Ga", "Hf", "Hf", "Hf", "Hf", "Ga", "Ga", "Ga", "Ga", "Hf", "Hf", "Hf", "Hf"], "cartesian_positions_angstrom": [[-9.891, 0.942, -14.896], [-0.214, 0.933, -14.793], [-5.033, 3.762, -14.768], [-14.674, 0.774, -14.693], [-5.097, 1.02, -14.723], [-14.604, 3.528, -14.568], [-9.868, 3.662, -14.623], [-0.24, 3.614, -14.537], [-7.457, 4.99, -13.882], [-2.669, 2.544, -13.714], [-12.162, 2.357, -13.611], [-17.061, 4.627, -13.54], [-3.454, 5.452, -13.065], [-17.852, 1.682, -12.942], [-13.084, 5.345, -12.929], [-8.396, 1.93, -12.993], [-5.757, 2.395, -12.37], [-0.845, 5.17, -12.276], [-10.447, 5.23, -12.299], [-15.179, 1.814, -12.179], [-5.72, 5.108, -11.845], [-15.087, 4.529, -11.626], [-1.054, 2.445, -11.586], [-10.297, 2.543, -11.486], [-8.08, 3.934, -11.467], [-3.636, 3.754, -11.315], [-12.919, 3.399, -11.222], [-18.098, 3.452, -11.207], [-5.754, 1.27, -9.839], [-11.778, 5.289, -9.726], [-15.381, 0.314, -9.638], [-19.03, 5.404, -9.644], [-17.36, 1.664, -9.655], [-13.398, 1.59, -9.629], [-1.761, 1.294, -9.608], [-9.777, 1.211, -9.608], [-7.76, 5.352, -9.588], [-3.732, 5.379, -9.563], [-15.382, 4.234, -7.734], [-5.761, 2.64, -7.8], [-9.687, 2.66, -7.714], [-1.854, 2.701, -7.699], [-19.187, 4.11, -7.681], [-11.566, 4.093, -7.695], [-7.719, 3.983, -7.702], [-13.499, 2.807, -7.648], [-3.815, 4.011, -7.68], [-17.257, 2.812, -7.636], [-13.471, 1.389, -5.768], [-9.616, 1.341, -5.766], [-5.77, 1.344, -5.81], [-1.914, 1.352, -5.768], [-17.29, 1.386, -5.764], [-11.546, 0.014, -5.774], [-7.693, -0.04, -5.793], [-3.843, -0.022, -5.777], [0.014, 0.021, -5.761], [-15.379, 0.037, -5.748], [-11.539, 4.08, -3.846], [-7.693, 4.08, -3.846], [-3.846, 4.08, -3.846], [0.0, 4.08, -3.846], [-15.386, 4.08, -3.846], [-9.616, 2.72, -3.846], [-5.77, 2.72, -3.846], [-1.923, 2.72, -3.846], [-17.309, 2.72, -3.846], [-13.462, 2.72, -3.846], [-9.616, 1.36, -1.923], [-5.77, 1.36, -1.923], [-1.923, 1.36, -1.923], [-17.309, 1.36, -1.923], [-13.462, 1.36, -1.923], [-7.693, 0.0, -1.923], [-3.846, 0.0, -1.923], [-19.232, 0.0, -1.923], [-15.386, 0.0, -1.923], [-11.539, 0.0, -1.923], [-7.693, 4.08, 0.0], [-3.846, 4.08, 0.0], [0.0, 4.08, 0.0], [-15.386, 4.08, 0.0], [-11.539, 4.08, 0.0], [-5.77, 2.72, 0.0], [-1.923, 2.72, 0.0], [-17.309, 2.72, 0.0], [-13.462, 2.72, 0.0], [-9.616, 2.72, 0.0], [-5.77, 1.36, 1.923], [-1.923, 1.36, 1.923], [-17.309, 1.36, 1.923], [-13.462, 1.36, 1.923], [-9.616, 1.36, 1.923], [-3.846, 0.0, 1.923], [-19.232, 0.0, 1.923], [-15.386, 0.0, 1.923], [-11.539, 0.0, 1.923], [-7.693, 0.0, 1.923], [-3.846, 4.08, 3.846], [0.0, 4.08, 3.846], [-15.386, 4.08, 3.846], [-11.539, 4.08, 3.846], [-7.693, 4.08, 3.846], [-1.923, 2.72, 3.846], [-17.309, 2.72, 3.846], [-13.462, 2.72, 3.846], [-9.616, 2.72, 3.846], [-5.77, 2.72, 3.846], [-1.939, 1.358, 5.757], [-17.309, 1.34, 5.746], [-13.456, 1.335, 5.752], [-9.603, 1.36, 5.789], [-5.788, 1.385, 5.785], [-0.008, 0.01, 5.74], [-15.384, -0.01, 5.763], [-11.53, -0.013, 5.786], [-7.688, -0.024, 5.835], [-3.872, 0.027, 5.761], [-1.958, 2.787, 7.619], [-19.237, 4.054, 7.617], [-15.405, 4.032, 7.656], [-17.322, 2.713, 7.642], [-11.57, 4.036, 7.708], [-13.492, 2.672, 7.678], [-9.615, 2.709, 7.733], [-5.738, 2.727, 7.736], [-3.842, 4.138, 7.698], [-7.68, 4.08, 7.829], [-0.016, 0.061, 9.42], [-9.608, 1.285, 9.605], [-1.817, 1.502, 9.545], [-13.61, 1.238, 9.561], [-17.341, 1.352, 9.535], [-5.662, 1.301, 9.611], [-15.539, 5.322, 9.596], [-11.599, 5.414, 9.634], [-3.689, -0.025, 9.696], [-7.642, 5.362, 9.907], [-13.993, 2.76, 11.29], [-11.996, 4.009, 11.489], [-5.533, 2.715, 11.506], [-0.915, 2.639, 11.479], [-9.886, 2.575, 11.553], [-0.724, 5.041, 11.586], [-3.019, 4.019, 11.624], [-15.806, 4.16, 11.663], [-17.104, 2.069, 11.767], [-7.59, 1.425, 11.999], [-2.936, 1.22, 12.395], [-7.607, 4.162, 12.506], [-12.139, 1.204, 12.502], [-15.021, 1.074, 12.955], [-18.28, 3.977, 13.067], [-5.473, 0.832, 13.19], [-10.218, 4.416, 13.208], [-19.007, 1.249, 13.671], [-13.961, 4.011, 13.76], [-4.498, 3.834, 13.885], [-9.327, 1.418, 13.999], [-2.081, 5.23, 14.663], [-16.507, 2.568, 14.72], [-6.938, 2.627, 14.784], [-2.067, 2.599, 14.757], [-11.708, 2.687, 14.898], [-11.766, 5.418, 14.953], [-16.557, 5.319, 14.889], [-6.928, 5.344, 15.093], [-9.322, 4.013, 15.891], [-4.418, 1.188, 15.842], [-18.918, 3.895, 15.806], [-14.139, 1.255, 15.748], [-5.362, 3.685, 16.57], [-0.667, 1.029, 16.453], [-15.018, 3.797, 16.461], [-10.203, 1.151, 16.599], [-7.538, 1.504, 17.326], [-2.721, 4.096, 17.242], [-17.208, 1.432, 17.239], [-12.384, 4.15, 17.278], [-7.597, 4.246, 18.102], [-2.767, 1.402, 18.164], [-17.224, 4.176, 18.07], [-12.455, 1.479, 18.065], [-10.016, 2.88, 18.42], [-5.158, 0.1, 18.362], [-0.397, 2.747, 18.349], [-14.868, 0.138, 18.31], [-5.112, 2.811, 19.228], [-0.328, -0.019, 19.209], [-14.801, 2.84, 19.152], [-9.999, 0.12, 19.198], [-2.971, 5.006, 19.985], [-17.458, 2.449, 19.964], [-12.702, 5.125, 19.851], [-7.762, 2.509, 19.95], [-6.87, 5.393, 20.607], [-2.032, 2.498, 20.724], [-16.537, 5.298, 20.664], [-11.752, 2.643, 20.618]]}, "structure_relaxed_in_r2scan": {"lattice_angstrom": [[0.0, 5.44, 0.0], [-19.232, 0.0, 0.0], [-4.283, 0.353, 36.36]], "species": ["Ga", "Ga", "Ga", "Ga", "Ga", "Ga", "Ga", "Ga", "Hf", "Hf", "Hf", "Hf", "Ga", "Si", "Si", "Ga", "Hf", "Hf", "Hf", "Hf", "Si", "Si", "Si", "Si", "Si", "Si", "Si", "Si", "Si", "Si", "Si", "Si", "Si", "Si", "Si", "Si", "Si", "Si", "Si", "Si", "Si", "Si", "Si", "Si", "Si", "Si", "Si", "Si", "Si", "Si", "Si", "Si", "Si", "Si", "Si", "Si", "Si", "Si", "Si", "Si", "Si", "Si", "Si", "Si", "Si", "Si", "Si", "Si", "Si", "Si", "Si", "Si", "Si", "Si", "Si", "Si", "Si", "Si", "Si", "Si", "Si", "Si", "Si", "Si", "Si", "Si", "Si", "Si", "Si", "Si", "Si", "Si", "Si", "Si", "Si", "Si", "Si", "Si", "Si", "Si", "Si", "Si", "Si", "Si", "Si", "Si", "Si", "Si", "Si", "Si", "Si", "Si", "Si", "Si", "Si", "Si", "Si", "Si", "Si", "Si", "Si", "Si", "Si", "Si", "Si", "Si", "Si", "Si", "Si", "Si", "Si", "Si", "Si", "Si", "Si", "Si", "Si", "Si", "Si", "Si", "Si", "Si", "Si", "Si", "Si", "Si", "Si", "Si", "Hf", "Hf", "Hf", "Ga", "Ga", "Ga", "Ga", "Hf", "Hf", "Hf", "Hf", "Ga", "Ga", "Ga", "Ga", "Ga", "Ga", "Ga", "Ga", "Hf", "Hf", "Hf", "Hf", "Ga", "Ga", "Ga", "Ga", "Hf", "Hf", "Hf", "Hf", "Ga", "Ga", "Ga", "Ga", "Ga", "Ga", "Ga", "Ga", "Hf", "Hf", "Hf", "Hf", "Ga", "Ga", "Ga", "Ga", "Hf", "Hf", "Hf", "Hf"], "cartesian_positions_angstrom": [[-9.906, 0.907, -14.953], [-0.185, 0.879, -14.835], [-5.028, 3.735, -14.767], [-14.654, 0.778, -14.696], [-5.069, 0.984, -14.697], [-14.586, 3.522, -14.611], [-9.889, 3.646, -14.673], [-0.196, 3.549, -14.555], [-7.472, 4.979, -13.944], [-2.655, 2.514, -13.717], [-12.157, 2.336, -13.61], [-17.028, 4.627, -13.587], [-3.3, 5.368, -13.103], [-17.826, 1.648, -13.016], [-13.08, 5.335, -12.932], [-8.42, 1.996, -13.112], [-5.784, 2.373, -12.368], [-0.708, 5.109, -12.273], [-10.403, 5.193, -12.327], [-15.168, 1.79, -12.18], [-5.616, 5.092, -12.1], [-15.097, 4.505, -11.648], [-1.064, 2.381, -11.576], [-10.249, 2.517, -11.526], [-8.006, 3.942, -11.504], [-3.676, 3.727, -11.322], [-12.926, 3.39, -11.232], [-18.059, 3.343, -11.284], [-5.741, 1.244, -9.837], [-11.809, 5.235, -9.749], [-15.409, 0.309, -9.651], [-19.098, 5.434, -9.64], [-17.405, 1.652, -9.651], [-13.387, 1.569, -9.633], [-1.806, 1.361, -9.57], [-9.777, 1.197, -9.632], [-7.754, 5.347, -9.603], [-3.728, 5.369, -9.579], [-15.39, 4.232, -7.738], [-5.758, 2.632, -7.815], [-9.698, 2.64, -7.717], [-1.879, 2.73, -7.658], [-19.2, 4.125, -7.683], [-11.57, 4.08, -7.696], [-7.724, 3.969, -7.719], [-13.509, 2.789, -7.648], [-3.832, 4.035, -7.667], [-17.271, 2.817, -7.643], [-13.478, 1.382, -5.761], [-9.619, 1.334, -5.765], [-5.783, 1.349, -5.814], [-1.922, 1.355, -5.758], [-17.294, 1.39, -5.767], [-11.55, 0.01, -5.776], [-7.699, -0.051, -5.802], [-3.857, -0.01, -5.769], [0.01, 0.024, -5.761], [-15.386, 0.035, -5.751], [-11.539, 4.08, -3.846], [-7.693, 4.08, -3.846], [-3.846, 4.08, -3.846], [0.0, 4.08, -3.846], [-15.386, 4.08, -3.846], [-9.616, 2.72, -3.846], [-5.77, 2.72, -3.846], [-1.923, 2.72, -3.846], [-17.309, 2.72, -3.846], [-13.462, 2.72, -3.846], [-9.616, 1.36, -1.923], [-5.77, 1.36, -1.923], [-1.923, 1.36, -1.923], [-17.309, 1.36, -1.923], [-13.462, 1.36, -1.923], [-7.693, 0.0, -1.923], [-3.846, 0.0, -1.923], [-19.232, 0.0, -1.923], [-15.386, 0.0, -1.923], [-11.539, 0.0, -1.923], [-7.693, 4.08, 0.0], [-3.846, 4.08, 0.0], [0.0, 4.08, 0.0], [-15.386, 4.08, 0.0], [-11.539, 4.08, 0.0], [-5.77, 2.72, 0.0], [-1.923, 2.72, 0.0], [-17.309, 2.72, 0.0], [-13.462, 2.72, 0.0], [-9.616, 2.72, 0.0], [-5.77, 1.36, 1.923], [-1.923, 1.36, 1.923], [-17.309, 1.36, 1.923], [-13.462, 1.36, 1.923], [-9.616, 1.36, 1.923], [-3.846, 0.0, 1.923], [-19.232, 0.0, 1.923], [-15.386, 0.0, 1.923], [-11.539, 0.0, 1.923], [-7.693, 0.0, 1.923], [-3.846, 4.08, 3.846], [0.0, 4.08, 3.846], [-15.386, 4.08, 3.846], [-11.539, 4.08, 3.846], [-7.693, 4.08, 3.846], [-1.923, 2.72, 3.846], [-17.309, 2.72, 3.846], [-13.462, 2.72, 3.846], [-9.616, 2.72, 3.846], [-5.77, 2.72, 3.846], [-1.937, 1.355, 5.75], [-17.308, 1.343, 5.748], [-13.459, 1.335, 5.748], [-9.603, 1.365, 5.795], [-5.793, 1.392, 5.788], [-0.003, 0.008, 5.744], [-15.384, -0.009, 5.762], [-11.53, -0.012, 5.786], [-7.689, -0.024, 5.842], [-3.875, 0.035, 5.748], [-1.967, 2.789, 7.601], [-19.237, 4.044, 7.613], [-15.404, 4.039, 7.657], [-17.316, 2.709, 7.648], [-11.575, 4.034, 7.7], [-13.496, 2.669, 7.673], [-9.611, 2.714, 7.745], [-5.733, 2.732, 7.741], [-3.84, 4.152, 7.674], [-7.674, 4.094, 7.851], [-0.012, 0.054, 9.413], [-9.623, 1.29, 9.625], [-1.793, 1.505, 9.521], [-13.602, 1.25, 9.565], [-17.334, 1.347, 9.539], [-5.643, 1.322, 9.636], [-15.526, 5.321, 9.608], [-11.598, 5.389, 9.637], [-3.675, -0.033, 9.677], [-7.623, 5.396, 9.919], [-13.988, 2.762, 11.31], [-11.987, 4.031, 11.541], [-5.534, 2.722, 11.544], [-0.91, 2.695, 11.449], [-9.82, 2.564, 11.602], [-0.709, 5.085, 11.591], [-3.02, 4.082, 11.622], [-15.791, 4.177, 11.684], [-17.114, 2.072, 11.782], [-7.534, 1.439, 12.183], [-2.87, 1.249, 12.435], [-7.627, 4.161, 12.518], [-12.108, 1.249, 12.522], [-15.012, 1.092, 12.992], [-18.314, 3.991, 13.127], [-5.396, 0.859, 13.249], [-10.238, 4.296, 13.311], [-19.009, 1.255, 13.684], [-13.968, 4.012, 13.774], [-4.476, 3.826, 13.895], [-9.338, 1.379, 14.059], [-2.053, 5.216, 14.662], [-16.482, 2.572, 14.726], [-6.919, 2.584, 14.788], [-2.031, 2.603, 14.797], [-11.711, 2.675, 14.956], [-11.771, 5.426, 14.97], [-16.548, 5.322, 14.944], [-6.917, 5.312, 15.096], [-9.299, 3.992, 15.926], [-4.419, 1.181, 15.868], [-18.881, 3.911, 15.83], [-14.143, 1.236, 15.766], [-5.342, 3.687, 16.579], [-0.659, 1.015, 16.481], [-15.019, 3.78, 16.492], [-10.195, 1.097, 16.657], [-7.52, 1.494, 17.321], [-2.687, 4.107, 17.248], [-17.186, 1.442, 17.235], [-12.371, 4.159, 17.298], [-7.564, 4.227, 18.12], [-2.756, 1.419, 18.157], [-17.2, 4.182, 18.109], [-12.438, 1.486, 18.057], [-9.97, 2.87, 18.47], [-5.137, 0.089, 18.395], [-0.375, 2.763, 18.364], [-14.858, 0.134, 18.335], [-5.085, 2.815, 19.256], [-0.292, 0.004, 19.228], [-14.786, 2.832, 19.168], [-9.978, 0.119, 19.243], [-2.946, 5.005, 19.991], [-17.454, 2.422, 19.971], [-12.698, 5.127, 19.848], [-7.746, 2.464, 19.969], [-6.848, 5.352, 20.628], [-2.01, 2.469, 20.712], [-16.541, 5.288, 20.693], [-11.743, 2.628, 20.623]]}}, {"contact_face": "(010)", "contact_strains_percent": [2.7, -0.1], "area_angstrom2": 104.6, "formula": "Ga50Hf41Si129", "electron_barrier_eV": 0.44, "hole_barrier_eV": 0.68, "interface_energy_J_per_m2": 0.98, "rough_electron_barriers_at_the_semiconductors_upper_and_lower_faces_from_the_field_in_its_middle_eV": [0.54, 0.33], "k_mesh": [6, 2, 1], "largest_force_eV_per_angstrom": 0.11, "relaxation_settled": true, "thickest_mixed_layer_angstrom": 2.6, "contact_atoms": 91, "contact_atoms_over_3.6_angstrom_from_the_semiconductors": 52, "structure_from_the_learned_potential": {"lattice_angstrom": [[0.0, 5.44, 0.0], [-19.232, 0.0, 0.0], [0.162, 2.358, 39.726]], "species": ["Ga", "Ga", "Ga", "Ga", "Ga", "Ga", "Ga", "Ga", "Hf", "Hf", "Hf", "Hf", "Si", "Ga", "Ga", "Si", "Hf", "Hf", "Hf", "Hf", "Si", "Si", "Ga", "Si", "Si", "Si", "Si", "Si", "Si", "Hf", "Si", "Si", "Si", "Si", "Si", "Si", "Si", "Si", "Si", "Si", "Si", "Si", "Si", "Si", "Si", "Si", "Si", "Si", "Si", "Si", "Si", "Si", "Si", "Si", "Si", "Si", "Si", "Si", "Si", "Si", "Si", "Si", "Si", "Si", "Si", "Si", "Si", "Si", "Si", "Si", "Si", "Si", "Si", "Si", "Si", "Si", "Si", "Si", "Si", "Si", "Si", "Si", "Si", "Si", "Si", "Si", "Si", "Si", "Si", "Si", "Si", "Si", "Si", "Si", "Si", "Si", "Si", "Si", "Si", "Si", "Si", "Si", "Si", "Si", "Si", "Si", "Si", "Si", "Si", "Si", "Si", "Si", "Si", "Si", "Si", "Si", "Si", "Si", "Si", "Si", "Si", "Si", "Si", "Si", "Si", "Si", "Si", "Si", "Si", "Si", "Si", "Si", "Si", "Si", "Si", "Si", "Si", "Si", "Si", "Si", "Si", "Si", "Si", "Si", "Si", "Si", "Si", "Si", "Ga", "Hf", "Hf", "Hf", "Hf", "Ga", "Si", "Ga", "Hf", "Hf", "Hf", "Hf", "Ga", "Ga", "Ga", "Ga", "Ga", "Ga", "Ga", "Ga", "Hf", "Hf", "Hf", "Hf", "Ga", "Ga", "Ga", "Ga", "Hf", "Hf", "Hf", "Hf", "Ga", "Ga", "Ga", "Ga", "Ga", "Ga", "Ga", "Ga", "Hf", "Hf", "Hf", "Hf", "Ga", "Ga", "Ga", "Ga", "Hf", "Hf", "Hf", "Hf", "Ga", "Ga", "Ga", "Ga", "Ga", "Ga", "Ga", "Ga", "Hf", "Hf", "Hf", "Hf", "Ga", "Ga", "Ga", "Ga", "Hf", "Hf", "Hf", "Hf"], "cartesian_positions_angstrom": [[-2.946, 1.946, -15.123], [-12.54, 1.804, -14.889], [-7.772, 4.757, -14.733], [-0.595, 0.563, -14.886], [-17.486, 4.666, -14.798], [-5.382, 3.417, -14.732], [-15.031, 3.069, -14.609], [-10.15, 0.514, -14.567], [-3.022, 4.609, -13.942], [-12.655, 4.407, -13.779], [-17.638, 1.968, -13.855], [-7.657, 2.064, -13.678], [-0.49, 4.078, -13.256], [-9.941, 3.663, -13.033], [-4.354, 1.434, -13.149], [-13.994, 1.038, -12.993], [-1.533, 1.753, -12.565], [-6.158, 5.007, -12.39], [-15.865, 4.576, -12.421], [-11.319, 1.343, -12.077], [-8.813, 0.319, -12.076], [-16.057, 1.852, -11.715], [-18.387, 0.162, -11.707], [-3.924, 3.644, -11.596], [-13.807, 2.941, -11.489], [-5.978, 2.367, -11.48], [-11.648, 4.003, -11.303], [-18.307, 2.995, -11.419], [-8.256, 3.351, -11.183], [-1.454, 4.212, -10.738], [-9.526, 1.466, -9.82], [-15.39, -0.038, -9.8], [-1.949, 1.464, -9.801], [-7.756, 5.251, -9.671], [-13.505, 1.415, -9.628], [-3.832, 5.271, -9.669], [-5.795, 1.138, -9.549], [-11.516, 0.08, -9.53], [-17.161, 1.559, -9.494], [-19.141, 0.34, -9.286], [-1.95, 2.72, -7.766], [-15.324, 4.188, -7.729], [-9.63, 2.675, -7.739], [-5.779, 2.633, -7.692], [-13.451, 2.762, -7.698], [-11.515, 4.093, -7.661], [-7.705, 3.995, -7.682], [0.012, 4.081, -7.675], [-3.884, 4.041, -7.675], [-17.229, 2.857, -7.602], [-13.444, 1.388, -5.774], [-9.613, 1.354, -5.786], [-5.776, 1.328, -5.749], [-1.928, 1.367, -5.804], [-17.296, 1.373, -5.77], [-11.532, 0.012, -5.748], [-7.698, -0.025, -5.783], [-3.849, -0.012, -5.773], [-0.01, 0.018, -5.761], [-15.36, 0.035, -5.767], [-11.539, 4.08, -3.846], [-7.693, 4.08, -3.846], [-3.846, 4.08, -3.846], [0.0, 4.08, -3.846], [-15.386, 4.08, -3.846], [-9.616, 2.72, -3.846], [-5.77, 2.72, -3.846], [-1.923, 2.72, -3.846], [-17.309, 2.72, -3.846], [-13.462, 2.72, -3.846], [-9.616, 1.36, -1.923], [-5.77, 1.36, -1.923], [-1.923, 1.36, -1.923], [-17.309, 1.36, -1.923], [-13.462, 1.36, -1.923], [-7.693, 0.0, -1.923], [-3.846, 0.0, -1.923], [-19.232, 0.0, -1.923], [-15.386, 0.0, -1.923], [-11.539, 0.0, -1.923], [-7.693, 4.08, 0.0], [-3.846, 4.08, 0.0], [0.0, 4.08, 0.0], [-15.386, 4.08, 0.0], [-11.539, 4.08, 0.0], [-5.77, 2.72, 0.0], [-1.923, 2.72, 0.0], [-17.309, 2.72, 0.0], [-13.462, 2.72, 0.0], [-9.616, 2.72, 0.0], [-5.77, 1.36, 1.923], [-1.923, 1.36, 1.923], [-17.309, 1.36, 1.923], [-13.462, 1.36, 1.923], [-9.616, 1.36, 1.923], [-3.846, 0.0, 1.923], [-19.232, 0.0, 1.923], [-15.386, 0.0, 1.923], [-11.539, 0.0, 1.923], [-7.693, 0.0, 1.923], [-3.846, 4.08, 3.846], [0.0, 4.08, 3.846], [-15.386, 4.08, 3.846], [-11.539, 4.08, 3.846], [-7.693, 4.08, 3.846], [-1.923, 2.72, 3.846], [-17.309, 2.72, 3.846], [-13.462, 2.72, 3.846], [-9.616, 2.72, 3.846], [-5.77, 2.72, 3.846], [-1.953, 1.352, 5.772], [-17.295, 1.33, 5.731], [-13.46, 1.358, 5.788], [-9.597, 1.363, 5.778], [-5.792, 1.389, 5.798], [-0.015, 0.014, 5.723], [-15.37, -0.016, 5.779], [-11.533, 0.008, 5.759], [-7.691, -0.018, 5.828], [-3.877, 0.015, 5.758], [-0.02, 3.995, 7.542], [-11.543, 4.039, 7.638], [-17.3, 2.707, 7.615], [-9.602, 2.725, 7.707], [-3.847, 4.111, 7.684], [-15.372, 4.043, 7.701], [-5.785, 2.769, 7.734], [-1.957, 2.722, 7.695], [-13.468, 2.698, 7.738], [-7.709, 4.148, 7.857], [-0.035, 5.358, 9.377], [-17.332, 1.21, 9.407], [-11.609, -0.01, 9.5], [-9.672, 1.367, 9.63], [-5.786, 1.421, 9.662], [-3.786, 0.036, 9.618], [-15.417, 5.346, 9.655], [-1.836, 1.394, 9.648], [-13.478, 1.388, 9.712], [-7.726, 5.407, 9.944], [-19.084, 4.202, 11.368], [-10.044, 2.871, 11.418], [-12.144, 4.259, 11.46], [-17.582, 2.119, 11.507], [-3.457, 4.102, 11.53], [-5.706, 2.721, 11.662], [-0.915, 2.214, 11.78], [-14.38, 0.144, 11.862], [-5.594, 5.158, 12.111], [-16.566, 4.384, 12.294], [-12.271, 1.536, 12.331], [-3.401, 1.421, 12.287], [-7.973, 4.075, 12.503], [-9.196, 1.082, 12.982], [-14.042, 3.469, 13.063], [-18.696, 0.559, 13.036], [-1.656, 4.192, 13.61], [-15.865, 1.578, 13.735], [-11.008, 4.226, 13.861], [-6.402, 1.495, 13.953], [-18.326, 2.964, 14.513], [-13.454, 0.175, 14.626], [-4.01, 0.113, 14.615], [-1.503, 1.518, 14.573], [-8.728, 2.905, 14.869], [-6.297, 4.217, 14.81], [-11.043, 1.524, 14.915], [-15.813, 4.293, 14.936], [-18.327, 0.148, 15.697], [-13.433, 2.867, 15.752], [-8.705, 0.145, 15.844], [-3.92, 2.839, 15.684], [-16.619, 2.208, 16.419], [-11.757, 4.962, 16.531], [-6.966, 2.25, 16.562], [-2.155, 4.974, 16.342], [-14.81, 0.181, 17.168], [-10.07, 2.868, 17.302], [-5.273, 0.147, 17.149], [-0.439, 2.87, 17.035], [-17.248, 4.284, 17.975], [-12.456, 1.559, 18.097], [-7.649, 4.281, 18.114], [-2.837, 1.557, 17.953], [-0.428, 0.208, 18.182], [-14.849, 2.923, 18.244], [-10.051, 0.192, 18.364], [-5.222, 2.944, 18.292], [-17.229, 1.511, 19.09], [-12.445, 4.225, 19.207], [-7.641, 1.512, 19.186], [-2.798, 4.235, 19.055], [-14.191, 0.86, 19.877], [-9.367, 3.567, 19.956], [-4.568, 0.852, 19.792], [-19.0, 3.564, 19.754], [-15.925, 4.213, 20.535], [-11.133, 1.498, 20.638], [-6.319, 4.261, 20.611], [-1.5, 1.503, 20.471], [-18.298, 0.195, 21.357], [-13.527, 2.893, 21.5], [-8.705, 0.23, 21.475], [-3.899, 2.935, 21.338], [-15.91, 1.55, 21.678], [-11.106, 4.256, 21.752], [-6.293, 1.595, 21.661], [-1.479, 4.281, 21.584], [-18.297, 2.865, 22.439], [-13.546, 0.109, 22.567], [-8.676, 2.886, 22.64], [-3.924, 0.177, 22.436], [-16.566, 4.944, 23.23], [-11.794, 2.142, 23.304], [-7.0, 5.039, 23.291], [-2.172, 2.184, 23.107], [-14.832, 2.779, 24.05], [-9.982, 0.139, 24.011], [-5.237, 2.969, 23.908], [-0.4, 0.178, 23.875]]}, "structure_relaxed_in_r2scan": {"lattice_angstrom": [[0.0, 5.44, 0.0], [-19.232, 0.0, 0.0], [0.207, 2.31, 39.734]], "species": ["Ga", "Ga", "Ga", "Ga", "Ga", "Ga", "Ga", "Ga", "Hf", "Hf", "Hf", "Hf", "Si", "Ga", "Ga", "Si", "Hf", "Hf", "Hf", "Hf", "Si", "Si", "Ga", "Si", "Si", "Si", "Si", "Si", "Si", "Hf", "Si", "Si", "Si", "Si", "Si", "Si", "Si", "Si", "Si", "Si", "Si", "Si", "Si", "Si", "Si", "Si", "Si", "Si", "Si", "Si", "Si", "Si", "Si", "Si", "Si", "Si", "Si", "Si", "Si", "Si", "Si", "Si", "Si", "Si", "Si", "Si", "Si", "Si", "Si", "Si", "Si", "Si", "Si", "Si", "Si", "Si", "Si", "Si", "Si", "Si", "Si", "Si", "Si", "Si", "Si", "Si", "Si", "Si", "Si", "Si", "Si", "Si", "Si", "Si", "Si", "Si", "Si", "Si", "Si", "Si", "Si", "Si", "Si", "Si", "Si", "Si", "Si", "Si", "Si", "Si", "Si", "Si", "Si", "Si", "Si", "Si", "Si", "Si", "Si", "Si", "Si", "Si", "Si", "Si", "Si", "Si", "Si", "Si", "Si", "Si", "Si", "Si", "Si", "Si", "Si", "Si", "Si", "Si", "Si", "Si", "Si", "Si", "Si", "Si", "Si", "Si", "Si", "Si", "Ga", "Hf", "Hf", "Hf", "Hf", "Ga", "Si", "Ga", "Hf", "Hf", "Hf", "Hf", "Ga", "Ga", "Ga", "Ga", "Ga", "Ga", "Ga", "Ga", "Hf", "Hf", "Hf", "Hf", "Ga", "Ga", "Ga", "Ga", "Hf", "Hf", "Hf", "Hf", "Ga", "Ga", "Ga", "Ga", "Ga", "Ga", "Ga", "Ga", "Hf", "Hf", "Hf", "Hf", "Ga", "Ga", "Ga", "Ga", "Hf", "Hf", "Hf", "Hf", "Ga", "Ga", "Ga", "Ga", "Ga", "Ga", "Ga", "Ga", "Hf", "Hf", "Hf", "Hf", "Ga", "Ga", "Ga", "Ga", "Hf", "Hf", "Hf", "Hf"], "cartesian_positions_angstrom": [[-2.961, 1.978, -15.133], [-12.57, 1.826, -14.915], [-7.807, 4.81, -14.76], [-0.624, 0.619, -14.871], [-17.51, 4.727, -14.861], [-5.382, 3.437, -14.737], [-15.093, 3.16, -14.644], [-10.18, 0.581, -14.588], [-3.02, 4.639, -13.945], [-12.71, 4.396, -13.738], [-17.646, 2.035, -13.919], [-7.664, 2.116, -13.7], [-0.438, 4.073, -13.294], [-9.923, 3.802, -13.018], [-4.429, 1.466, -13.192], [-13.96, 1.098, -12.972], [-1.575, 1.816, -12.538], [-6.176, 4.963, -12.388], [-15.903, 4.651, -12.449], [-11.282, 1.299, -12.069], [-8.754, 0.442, -12.03], [-16.127, 1.911, -11.729], [-18.424, 0.249, -11.753], [-3.879, 3.68, -11.618], [-13.894, 2.969, -11.452], [-5.951, 2.38, -11.487], [-11.657, 3.946, -11.273], [-18.34, 3.073, -11.45], [-8.291, 3.225, -11.138], [-1.404, 4.249, -10.722], [-9.523, 1.412, -9.795], [-15.357, -0.103, -9.767], [-1.989, 1.472, -9.795], [-7.766, 5.186, -9.688], [-13.514, 1.415, -9.631], [-3.824, 5.274, -9.655], [-5.803, 1.126, -9.573], [-11.534, 0.042, -9.521], [-17.083, 1.5, -9.522], [-19.144, 0.426, -9.292], [-1.944, 2.695, -7.754], [-15.293, 4.154, -7.706], [-9.63, 2.65, -7.738], [-5.776, 2.608, -7.688], [-13.436, 2.722, -7.675], [-11.517, 4.071, -7.645], [-7.697, 3.969, -7.671], [0.014, 4.084, -7.739], [-3.874, 4.027, -7.672], [-17.22, 2.84, -7.644], [-13.437, 1.369, -5.756], [-9.613, 1.342, -5.778], [-5.771, 1.319, -5.742], [-1.918, 1.351, -5.792], [-17.298, 1.377, -5.788], [-11.529, -0.002, -5.743], [-7.694, -0.033, -5.785], [-3.844, -0.018, -5.769], [0.001, -0.005, -5.788], [-15.358, 0.029, -5.767], [-11.539, 4.08, -3.846], [-7.693, 4.08, -3.846], [-3.846, 4.08, -3.846], [0.0, 4.08, -3.846], [-15.386, 4.08, -3.846], [-9.616, 2.72, -3.846], [-5.77, 2.72, -3.846], [-1.923, 2.72, -3.846], [-17.309, 2.72, -3.846], [-13.462, 2.72, -3.846], [-9.616, 1.36, -1.923], [-5.77, 1.36, -1.923], [-1.923, 1.36, -1.923], [-17.309, 1.36, -1.923], [-13.462, 1.36, -1.923], [-7.693, 0.0, -1.923], [-3.846, 0.0, -1.923], [-19.232, 0.0, -1.923], [-15.386, 0.0, -1.923], [-11.539, 0.0, -1.923], [-7.693, 4.08, 0.0], [-3.846, 4.08, 0.0], [0.0, 4.08, 0.0], [-15.386, 4.08, 0.0], [-11.539, 4.08, 0.0], [-5.77, 2.72, 0.0], [-1.923, 2.72, 0.0], [-17.309, 2.72, 0.0], [-13.462, 2.72, 0.0], [-9.616, 2.72, 0.0], [-5.77, 1.36, 1.923], [-1.923, 1.36, 1.923], [-17.309, 1.36, 1.923], [-13.462, 1.36, 1.923], [-9.616, 1.36, 1.923], [-3.846, 0.0, 1.923], [-19.232, 0.0, 1.923], [-15.386, 0.0, 1.923], [-11.539, 0.0, 1.923], [-7.693, 0.0, 1.923], [-3.846, 4.08, 3.846], [0.0, 4.08, 3.846], [-15.386, 4.08, 3.846], [-11.539, 4.08, 3.846], [-7.693, 4.08, 3.846], [-1.923, 2.72, 3.846], [-17.309, 2.72, 3.846], [-13.462, 2.72, 3.846], [-9.616, 2.72, 3.846], [-5.77, 2.72, 3.846], [-1.955, 1.351, 5.771], [-17.294, 1.336, 5.736], [-13.464, 1.355, 5.783], [-9.6, 1.364, 5.781], [-5.796, 1.392, 5.797], [-0.014, 0.019, 5.723], [-15.374, -0.018, 5.783], [-11.536, 0.005, 5.765], [-7.694, -0.02, 5.833], [-3.877, 0.018, 5.755], [-0.023, 3.996, 7.531], [-11.559, 4.028, 7.641], [-17.298, 2.712, 7.621], [-9.607, 2.724, 7.714], [-3.845, 4.116, 7.676], [-15.371, 4.049, 7.704], [-5.786, 2.772, 7.735], [-1.958, 2.72, 7.697], [-13.479, 2.682, 7.736], [-7.712, 4.157, 7.868], [-0.039, 5.353, 9.372], [-17.339, 1.212, 9.405], [-11.636, -0.022, 9.519], [-9.681, 1.34, 9.627], [-5.79, 1.424, 9.664], [-3.788, 0.018, 9.624], [-15.433, 5.334, 9.675], [-1.837, 1.392, 9.652], [-13.509, 1.381, 9.717], [-7.725, 5.408, 9.967], [-19.06, 4.187, 11.358], [-9.99, 2.856, 11.421], [-12.125, 4.202, 11.484], [-17.57, 2.115, 11.513], [-3.438, 4.098, 11.548], [-5.72, 2.72, 11.666], [-0.907, 2.187, 11.796], [-14.382, 0.172, 11.908], [-5.59, 5.158, 12.127], [-16.549, 4.365, 12.348], [-12.224, 1.519, 12.271], [-3.42, 1.43, 12.244], [-7.954, 4.079, 12.496], [-9.19, 1.099, 13.018], [-14.014, 3.448, 13.045], [-18.677, 0.556, 13.038], [-1.616, 4.217, 13.591], [-15.87, 1.606, 13.75], [-11.002, 4.238, 13.881], [-6.388, 1.479, 13.964], [-18.313, 2.981, 14.523], [-13.464, 0.19, 14.603], [-4.002, 0.088, 14.585], [-1.495, 1.543, 14.586], [-8.731, 2.905, 14.863], [-6.282, 4.189, 14.818], [-11.066, 1.538, 14.9], [-15.799, 4.306, 14.967], [-18.328, 0.189, 15.703], [-13.44, 2.875, 15.758], [-8.702, 0.154, 15.832], [-3.906, 2.823, 15.677], [-16.602, 2.216, 16.44], [-11.771, 4.992, 16.523], [-6.972, 2.251, 16.566], [-2.183, 4.973, 16.347], [-14.792, 0.184, 17.172], [-10.065, 2.88, 17.291], [-5.247, 0.151, 17.152], [-0.438, 2.877, 17.02], [-17.244, 4.301, 17.974], [-12.443, 1.58, 18.096], [-7.634, 4.286, 18.097], [-2.832, 1.563, 17.963], [-0.428, 0.221, 18.172], [-14.842, 2.936, 18.255], [-10.04, 0.197, 18.356], [-5.211, 2.937, 18.288], [-17.236, 1.531, 19.108], [-12.446, 4.236, 19.214], [-7.624, 1.516, 19.189], [-2.804, 4.241, 19.056], [-14.186, 0.894, 19.882], [-9.352, 3.574, 19.95], [-4.574, 0.85, 19.798], [-19.013, 3.587, 19.739], [-15.914, 4.228, 20.524], [-11.124, 1.508, 20.627], [-6.327, 4.255, 20.595], [-1.493, 1.506, 20.47], [-18.306, 0.194, 21.34], [-13.527, 2.906, 21.518], [-8.713, 0.22, 21.472], [-3.895, 2.943, 21.337], [-15.917, 1.566, 21.689], [-11.107, 4.262, 21.735], [-6.291, 1.599, 21.669], [-1.494, 4.288, 21.577], [-18.336, 2.861, 22.421], [-13.533, 0.116, 22.57], [-8.694, 2.879, 22.636], [-3.922, 0.169, 22.446], [-16.586, 4.944, 23.201], [-11.762, 2.141, 23.311], [-6.972, 5.032, 23.28], [-2.155, 2.181, 23.104], [-14.838, 2.822, 24.077], [-9.994, 0.106, 24.024], [-5.203, 2.958, 23.906], [-0.393, 0.165, 23.845]]}}, {"contact_face": "(110)", "contact_strains_percent": [-0.1, -7.0], "area_angstrom2": 41.8, "formula": "Ga20Hf20Si54", "electron_barrier_eV": 0.41, "hole_barrier_eV": 0.71, "interface_energy_J_per_m2": 0.67, "rough_electron_barriers_at_the_semiconductors_upper_and_lower_faces_from_the_field_in_its_middle_eV": [0.47, 0.35], "depth_of_the_deepest_atom_whose_bonding_differs_from_the_bulks_angstrom": 3.9, "k_mesh": [6, 4, 1], "largest_force_eV_per_angstrom": 0.107, "relaxation_settled": true, "thickest_mixed_layer_angstrom": 2.3, "contact_atoms": 40, "contact_atoms_over_3.6_angstrom_from_the_semiconductors": 24, "structure_from_the_learned_potential": {"lattice_angstrom": [[0.0, 5.44, 0.0], [-7.693, 0.0, 0.0], [-3.969, 1.539, 41.086]], "species": ["Ga", "Ga", "Ga", "Ga", "Hf", "Ga", "Hf", "Hf", "Ga", "Hf", "Si", "Si", "Si", "Si", "Si", "Hf", "Hf", "Si", "Si", "Si", "Si", "Si", "Si", "Si", "Si", "Si", "Si", "Si", "Si", "Si", "Si", "Si", "Si", "Si", "Si", "Si", "Si", "Si", "Si", "Si", "Si", "Si", "Si", "Si", "Si", "Si", "Si", "Si", "Si", "Si", "Si", "Si", "Si", "Si", "Si", "Si", "Si", "Si", "Si", "Si", "Si", "Hf", "Si", "Si", "Hf", "Si", "Si", "Si", "Hf", "Hf", "Ga", "Hf", "Ga", "Hf", "Ga", "Ga", "Ga", "Ga", "Hf", "Ga", "Hf", "Hf", "Ga", "Hf", "Ga", "Ga", "Ga", "Ga", "Hf", "Ga", "Hf", "Hf", "Ga", "Hf"], "cartesian_positions_angstrom": [[-2.921, 4.517, -18.102], [-5.316, 3.856, -17.828], [-1.469, 2.321, -17.795], [-0.018, 4.509, -17.469], [-6.694, 1.737, -16.719], [-4.384, 0.396, -16.31], [-3.676, 3.07, -15.764], [-1.721, 0.391, -15.722], [-1.052, 3.178, -15.283], [-6.361, 4.429, -14.859], [-5.233, 1.731, -14.12], [-7.548, 1.284, -14.067], [-3.832, 4.887, -13.761], [-2.798, 1.732, -13.666], [-7.352, 3.147, -12.552], [-1.328, 5.217, -12.437], [-5.992, 0.065, -12.017], [-1.825, 2.56, -11.626], [-3.638, 4.115, -11.432], [-5.424, 2.658, -11.396], [-0.025, 5.372, -9.798], [-1.876, 1.37, -9.595], [-3.817, 0.025, -9.525], [-5.78, 1.336, -9.504], [-7.688, 4.101, -7.772], [-1.898, 2.737, -7.682], [-3.834, 4.056, -7.654], [-5.782, 2.736, -7.636], [-5.776, 1.347, -5.748], [-1.909, 1.357, -5.772], [-3.842, 0.01, -5.758], [0.002, -0.012, -5.799], [-3.846, 4.08, -3.846], [0.0, 4.08, -3.846], [-1.923, 2.72, -3.846], [-5.77, 2.72, -3.846], [-1.923, 1.36, -1.923], [-5.77, 1.36, -1.923], [0.0, 0.0, -1.923], [-3.846, 0.0, -1.923], [0.0, 4.08, 0.0], [-3.846, 4.08, 0.0], [-5.77, 2.72, 0.0], [-1.923, 2.72, 0.0], [-5.77, 1.36, 1.923], [-1.923, 1.36, 1.923], [-3.846, 0.0, 1.923], [0.0, 0.0, 1.923], [-3.846, 4.08, 3.846], [0.0, 4.08, 3.846], [-1.923, 2.72, 3.846], [-5.77, 2.72, 3.846], [-1.911, 1.428, 5.868], [-5.779, 1.317, 5.689], [-0.039, 0.023, 5.73], [-3.831, 0.01, 5.808], [0.079, 4.231, 7.718], [-3.873, 4.138, 7.799], [-1.879, 2.812, 7.89], [-5.94, 2.606, 7.607], [-6.959, 0.897, 8.954], [-4.202, 1.95, 9.53], [-3.185, 4.77, 9.931], [-1.413, 1.884, 10.159], [-0.529, 4.628, 10.439], [-6.206, 3.057, 10.991], [-5.96, 6.118, 11.161], [-3.99, 3.395, 11.808], [-3.318, 6.125, 12.217], [-0.366, 1.877, 12.734], [-1.235, 4.511, 12.947], [-6.113, 4.556, 13.257], [-5.477, 1.897, 13.68], [-3.152, 3.21, 14.378], [-1.955, 6.062, 14.899], [-0.546, 3.692, 15.233], [-4.435, 5.496, 15.286], [-6.913, 6.058, 15.527], [-5.771, 3.286, 16.343], [-3.496, 1.909, 16.833], [-0.843, 1.894, 17.308], [-2.739, 4.621, 17.332], [-7.763, 4.646, 17.784], [-5.483, 5.994, 18.246], [-4.486, 3.335, 18.98], [-3.017, 1.169, 19.308], [-6.855, 2.67, 19.322], [-1.543, 3.337, 19.616], [-0.561, 5.989, 20.347], [-5.951, 4.66, 20.781], [-3.29, 4.623, 21.255], [-5.161, 1.908, 21.339], [-2.506, 1.942, 21.82], [-7.895, 3.264, 22.244]]}, "structure_relaxed_in_r2scan": {"lattice_angstrom": [[0.0, 5.44, 0.0], [-7.693, 0.0, 0.0], [-3.99, 1.517, 41.202]], "species": ["Ga", "Ga", "Ga", "Ga", "Hf", "Ga", "Hf", "Hf", "Ga", "Hf", "Si", "Si", "Si", "Si", "Si", "Hf", "Hf", "Si", "Si", "Si", "Si", "Si", "Si", "Si", "Si", "Si", "Si", "Si", "Si", "Si", "Si", "Si", "Si", "Si", "Si", "Si", "Si", "Si", "Si", "Si", "Si", "Si", "Si", "Si", "Si", "Si", "Si", "Si", "Si", "Si", "Si", "Si", "Si", "Si", "Si", "Si", "Si", "Si", "Si", "Si", "Si", "Hf", "Si", "Si", "Hf", "Si", "Si", "Si", "Hf", "Hf", "Ga", "Hf", "Ga", "Hf", "Ga", "Ga", "Ga", "Ga", "Hf", "Ga", "Hf", "Hf", "Ga", "Hf", "Ga", "Ga", "Ga", "Ga", "Hf", "Ga", "Hf", "Hf", "Ga", "Hf"], "cartesian_positions_angstrom": [[-2.896, 4.518, -18.192], [-5.286, 3.887, -17.842], [-1.435, 2.347, -17.888], [0.002, 4.507, -17.567], [-6.672, 1.728, -16.808], [-4.353, 0.416, -16.384], [-3.611, 3.112, -15.766], [-1.702, 0.419, -15.932], [-0.97, 3.167, -15.364], [-6.335, 4.402, -14.945], [-5.227, 1.665, -14.222], [-7.57, 1.196, -14.156], [-4.0, 4.893, -13.776], [-2.711, 1.662, -13.759], [-7.282, 2.984, -12.573], [-1.491, 4.787, -13.007], [-6.121, 0.078, -12.056], [-1.839, 2.416, -11.681], [-3.627, 4.209, -11.445], [-5.343, 2.648, -11.377], [-0.037, 5.38, -9.812], [-1.884, 1.378, -9.576], [-3.824, 0.038, -9.506], [-5.784, 1.35, -9.481], [-7.684, 4.131, -7.778], [-1.895, 2.754, -7.677], [-3.835, 4.066, -7.645], [-5.789, 2.753, -7.621], [-5.783, 1.355, -5.743], [-1.908, 1.367, -5.772], [-3.844, 0.017, -5.754], [-0.0, -0.01, -5.794], [-3.846, 4.08, -3.846], [0.0, 4.08, -3.846], [-1.923, 2.72, -3.846], [-5.77, 2.72, -3.846], [-1.923, 1.36, -1.923], [-5.77, 1.36, -1.923], [0.0, 0.0, -1.923], [-3.846, 0.0, -1.923], [0.0, 4.08, 0.0], [-3.846, 4.08, 0.0], [-5.77, 2.72, 0.0], [-1.923, 2.72, 0.0], [-5.77, 1.36, 1.923], [-1.923, 1.36, 1.923], [-3.846, 0.0, 1.923], [0.0, 0.0, 1.923], [-3.846, 4.08, 3.846], [0.0, 4.08, 3.846], [-1.923, 2.72, 3.846], [-5.77, 2.72, 3.846], [-1.914, 1.417, 5.85], [-5.766, 1.345, 5.71], [-0.022, 0.037, 5.719], [-3.832, 0.001, 5.801], [0.026, 4.262, 7.716], [-3.899, 4.159, 7.819], [-1.91, 2.785, 7.862], [-5.963, 2.655, 7.631], [-7.046, 0.929, 8.935], [-4.193, 1.93, 9.531], [-3.167, 4.702, 9.951], [-1.389, 1.98, 10.187], [-0.514, 4.671, 10.51], [-6.216, 3.049, 10.983], [-5.968, 6.14, 11.19], [-4.004, 3.387, 11.833], [-3.302, 6.111, 12.194], [-0.378, 1.901, 12.846], [-1.224, 4.538, 13.004], [-6.112, 4.535, 13.266], [-5.483, 1.877, 13.7], [-3.161, 3.227, 14.412], [-1.936, 6.067, 14.929], [-0.565, 3.68, 15.284], [-4.437, 5.558, 15.311], [-6.913, 6.041, 15.567], [-5.754, 3.268, 16.313], [-3.48, 1.936, 16.888], [-0.839, 1.882, 17.346], [-2.727, 4.629, 17.324], [-7.768, 4.638, 17.789], [-5.49, 5.995, 18.3], [-4.446, 3.314, 19.0], [-3.006, 1.107, 19.348], [-6.846, 2.721, 19.357], [-1.571, 3.314, 19.642], [-0.523, 5.988, 20.357], [-5.911, 4.669, 20.816], [-3.266, 4.6, 21.321], [-5.14, 1.904, 21.364], [-2.483, 1.932, 21.839], [-7.89, 3.276, 22.292]]}}], "notes_on_the_results": {"notes": ["in 2 of its 3 cells the two crystals have mixed, so the interface isn't abrupt: the barrier there is that of the mixed layer found, and not of the contact's own crystal and face, and the interface energy includes the heat of that reaction, as far as this thin cell and short search let it go", "the search could add or remove atoms at the chemical potentials given, as if from a reservoir, and the interface energy includes what that gained; had the two crystals been their only source, with pure elements left over, the same cells would give 1.39 J/m², or less if those elements reacted in turn"]}, "run_times": ["structure search with the learned potential PET-MAD, 3 runs (94 to 220 atoms): 547 to 922 s each on 16 vCPUs (AMD EPYC, Intel Xeon).", "r²SCAN relaxation in our DFT code, 2 runs (94 to 199 atoms): 160 to 792 s each on 16 vCPUs (Intel Xeon).", "r²SCAN single point in our DFT code (199 atoms): 1,856 s on 16 vCPUs (AMD EPYC).", "r²SCAN relaxation in our DFT code (220 atoms): 303 s on 60 vCPUs (AMD EPYC).", "r²SCAN single point in our DFT code (220 atoms): 193 s on 60 vCPUs (AMD EPYC).", "r²SCAN single point in our DFT code (94 atoms): 119 s on 16 vCPUs (AMD EPYC)."]}